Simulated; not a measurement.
{"formula": "Ca2RhH5", "space_group": "I4mm", "property": "electric field gradients and quadrupole couplings", "method": {"name": "r²SCAN", "program": "dft", "known_error": "In our tests on 74 crystals, 83 quadrupole couplings of various elements lay typically 10% from the measured ones, and within 25% four times in five, though small ones can be far off."}, "notes": ["The gradients are for atoms at rest. Vzz is the tensor's principal value of largest size. A coupling is the size of eQVzz/h, for the isotope's tabulated quadrupole moment Q (Stone, IAEA, INDC(NDS)-0833, 2021). A site's number counts its element's sites in the structure's order.", "Our tests had no ²H."], "structure": {"cell": {"a": 5.036, "c": 7.345}, "sites": [["Ca", "4b", 0, 0.5, 0], ["Rh", "2a", 0, 0, 0.2426], ["H", "2a", 0, 0, 0.0021], ["H", "8c", 0.2332, 0.2332, 0.257]], "relaxed_in": "r²SCAN", "starting_structure": "a calculated one, made by putting other elements into a structure from the Materials Project or the Crystallography Open Database and relaxing it with the learned potential PET-OMat"}, "values": {"sites": {"Ca": {"Vzz_1e21_V_per_m2": -0.78, "asymmetry": 0.05, "Vzz_axis": "at right angles to c (towards a neighbouring H)", "isotope": "43Ca", "quadrupole_coupling_size_MHz": 0.774, "highest_NQR_line_MHz": 0.166}, "Rh": {"Vzz_1e21_V_per_m2": -6.03, "asymmetry": 0.0}, "H1": {"Vzz_1e21_V_per_m2": 0.42, "asymmetry": 0.0, "isotope": "2H", "quadrupole_coupling_size_MHz": 0.029, "highest_NQR_line_MHz": 0.022}, "H2": {"Vzz_1e21_V_per_m2": 0.91, "asymmetry": 0.07, "isotope": "2H", "quadrupole_coupling_size_MHz": 0.063, "highest_NQR_line_MHz": 0.048}}}, "ground_state": {"method": "r²SCAN", "program": "dft", "energy_above_hull_meV_per_atom": 0, "magnetic_order": "none"}, "notes_on_the_results": {"notes": ["Among the atoms of Ca, Vzz lies along 2 different directions.", "The remaining notes are on the crystal's structure and ground state.", "At its size, the gap in r²SCAN is typically 20 to 40% too narrow, by our tests, and can be under half the real one."]}, "run_times": {"this_property": ["r²SCAN single point with electric field gradients (8 atoms, 432 k-points): 10 s on 4 vCPUs (Intel Xeon)."]}}